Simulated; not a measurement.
{"formula": "BeTe", "space_group": "F-43m", "property": "relaxed structure and ground state", "method": {"name": "r²SCAN+rVV10", "program": "dft", "spin_orbit_shift_from": {"band gap": "r²SCAN+rVV10+SOC", "formation energy": "r²SCAN+rVV10+SOC"}, "in_general": "The crystal is relaxed with density functional theory in a plane-wave PAW code, using r²SCAN+rVV10, with spin. That is r²SCAN, a meta-GGA functional, with the nonlocal rVV10 term for dispersion forces. DFT starts from a learned potential's guess (PET-MAD or PET-OMat) where that lies near the starting structure, and from the starting structure too where the guess goes far. A few collinear magnetic orders are tried wherever a moment survives, and the relaxation keeps the starting symmetry unless such an order lowers it. All this is at 0 K, for perfectly ordered crystals, without zero-point energy, spin–orbit coupling or a Hubbard U."}, "structure": {"cell": {"a": 5.638}, "sites": [["Be", "4a", 0, 0, 0], ["Te", "4c", 0.25, 0.25, 0.25]], "relaxed_in": "r²SCAN+rVV10", "starting_structure": "a calculated one from the Materials Project", "before_relaxation": {"space_group": "F-43m", "cell": {"a": 5.663}, "sites": [["Be", "4a", 0, 0, 0], ["Te", "4c", 0.25, 0.25, 0.25]]}}, "values": {"volume_Å3_per_atom": 22.41, "density_g_per_cm3": 5.06, "formation_energy_eV_per_atom": -0.461, "cohesive_energy_eV_per_atom": 3.66, "band_gap_eV": 2.29, "least_direct_gap_eV": 4.02, "formation_energy_with_spin_orbit_eV_per_atom": -0.45, "band_gap_with_spin_orbit_eV": 2.0, "magnetic_order": "none"}, "notes_on_the_results": {"notes": ["Relaxed BeTe: space group F-43m, 2 atoms in the primitive cell, 22.41 Å³ per atom, 5.06 g/cm³", "Neighbours: Be has 4 Te at 2.44 Å [BeTe₄ tetrahedron]. Te has 4 Be at 2.44 Å. The shortest Be–Be distance is 3.99 Å.", "Formation energy: −0.461 eV per atom, from hcp Be (space group P6_3/mmc) and trigonal Te (space group P3_121).", "Magnetism: no moments survive from a start with parallel spins.", "Band gap (r²SCAN+rVV10): 2.29 eV, indirect, from Γ to X. The least direct gap is 4.02 eV, at Γ.", "Band gap in r²SCAN+rVV10, with spin–orbit coupling: 2.00 eV, against 2.29 eV without it. With it the least direct gap is 3.70 eV.", "In r²SCAN+rVV10 the coupling raises the formation energy by 0.011 eV per atom, to −0.450."]}, "run_times": {"this_calculation": ["r²SCAN+rVV10 single point, 3 runs (2 atoms): from 2 s (5×5×5 k-mesh) to 8 s (6×6×6 k-mesh, spin-polarised) on 4 vCPUs (Intel Xeon), summing to 13 s.", "r²SCAN+rVV10 relaxation (2 atoms, 6×6×6 k-mesh, 4 steps): 18 s on 4 vCPUs (Intel Xeon).", "r²SCAN+rVV10 single point with band energies, 2 runs (2 atoms, 6×6×6 k-mesh): 2 s (bands at 11 k-points) and 4 s (bands at 68 k-points) on 4 vCPUs (Intel Xeon).", "r²SCAN+rVV10+SOC single point with band energies, 2 runs (2 atoms, 5×5×5 k-mesh): 7 s (bands at 9 k-points) and 10 s (with a search for the band edges over many further k-points) on 4 vCPUs (Intel Xeon).", "Together these used 3.6 vCPU-minutes."]}}